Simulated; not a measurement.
{"formula": "Rh5PdPt6", "space_group": "Immm", "property": "plasma frequency and Fermi velocity", "method": {"name": "r²SCAN", "program": "The DFT code and BoltzTraP2 26.3.1", "known_error": "In our tests on 28 metals, its plasma frequencies missed the measured ones by 13% in the median and were mostly too high, most of all in the magnets Fe and FeSn, at 1.7 and 2.6 times the measured."}, "notes": ["The sums over the Fermi surface are at 300 K, without spin–orbit coupling. The plasma frequency is Drude's, unscreened. All electrons are taken to have one mean free path λ, which isn't calculated. Correlations that make electrons heavier are left out.", "These are the figures of the magnetic order that is given, and can change much with that order.", "The remaining notes are on the crystal's structure and ground state.", "The magnetic orders were compared without spin–orbit coupling, which is strong on Rh, and can change which is lowest.", "r²SCAN can give a metal moments that are too large, or that the real one lacks, and can choose the wrong order."], "caution": "Some of these results are doubtful; see the notes after them.", "structure": {"cell": {"a": 3.874, "b": 7.816, "c": 11.644}, "sites": [["Rh", "2a", 0, 0, 0], ["Rh", "4i", 0, 0, 0.331], ["Rh", "4j", 0.5, 0, 0.168], ["Pd", "2d", 0.5, 0, 0.5], ["Pt", "4h", 0, 0.2527, 0.5], ["Pt", "8l", 0, 0.2486, 0.167]], "relaxed_in": "r²SCAN", "starting_structure": "a calculated one from the Alexandria database"}, "values": {"plasma_frequency_eV": 5.56, "rms_fermi_velocity_1e5_m_per_s": 3.45, "resistivity_times_mean_free_path_1e-16_ohm_m2": 6.54, "lowest_plasma_frequency_eV": 5.33, "highest_plasma_frequency_eV": 5.72, "resistivity_times_mean_free_path_along_best_axis_1e-16_ohm_m2": 6.22, "resistivity_times_mean_free_path_along_worst_axis_1e-16_ohm_m2": 7.08, "spin_polarisation_of_current_percent": -2}, "ground_state": {"method": "r²SCAN", "program": "dft", "energy_above_hull_meV_per_atom": 12, "magnetic_order": "ferromagnetic"}, "notes_on_the_results": {"notes": ["The plasma frequency is 5.72 eV along a, 5.63 along b and 5.33 along c, with a root mean square of 5.56.", "The resistivity times λ is 6.22 × 10⁻¹⁶ Ω m² along a, 6.39 along b and 7.08 along c, with a harmonic mean of 6.54.", "The mean plasma frequency is 3.90 eV for the majority spin and 3.97 eV for the minority spin, which add in squares. In these sums the two spins have 0.87 and 0.59 states per eV and atom, with root-mean-square velocities of 3.12 and 3.89 × 10⁵ m/s. With one relaxation time, the current's spin polarisation is 2%, in favour of the minority spin.", "These figures aren't quite converged: between the two densest k-meshes that were used, the lowest, the middle and the highest plasma frequency differ by 0.21, 0.20 and 0.25 eV, and their root mean square by 4%.", "A check of the slopes at some points suggests that the interpolation makes the plasma frequency about 3% too low.", "The remaining notes are on the crystal's structure and ground state.", "Spin–orbit coupling takes the ground state's largest spin moment from 0.76 to 0.46 μB."]}, "run_times": {"this_property": ["r²SCAN single point with band energies, 55 runs (12 atoms, 540 k-points, spin-polarised): from 24 s (bands at 192 k-points) to 3.3 min (bands at 345 k-points) on 16 vCPUs, summing to 65 min.", "BoltzTraP2, band interpolation and Boltzmann transport, 4 runs (12 atoms): from 11 s (25 bands, 76 irreducible k-points) to 26 s (28 bands, 1,319 irreducible k-points) on 4 vCPUs (AMD EPYC), summing to 74 s.", "BoltzTraP2, band interpolation and Boltzmann transport, 2 runs (12 atoms): 81 s (29 bands, 3,789 irreducible k-points) and 8.2 min (28 bands, 11,197 irreducible k-points) on 32 vCPUs.", "Together these used 23 vCPU-hours."]}}